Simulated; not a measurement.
{"formula": "Ca3Al3TaSi2O14", "space_group": "P321", "property": "infrared spectrum", "method": {"name": "r²SCAN, from the harmonic vibrations at Γ and the Born charges", "program": "dft", "known_error": "In our tests of r²SCAN on 200 measured infrared and Raman lines of 41 crystals, half of the frequencies were within 1.6% and nine in ten within 7%, soft ones worst, but no intensity was compared with a measurement."}, "notes": ["By symmetry, the optical modes are 10A1, seen in Raman spectra alone; 12A2, seen in infrared spectra alone; and 22E, seen in both Raman and infrared spectra.", "Only a few kinds of bond are examined in naming a mode's motion, so it may also stretch others.", "The lines are at their harmonic, transverse frequencies. Stability away from Γ wasn't calculated. Intensities are areas, averaged over directions and for a mole of the formula as it's written. A relative one has the largest as 100, and is null where symmetry forbids the line. Brackets give the direction of the field that is absorbed. Only the main shares of the kinetic energy are given.", "The values leave out spin–orbit coupling.", "The remaining notes are on the crystal's structure and ground state.", "In a wide-gap oxide of Ti, V, Nb, Ta, Mo or W, the gap in r²SCAN is typically 0 to 15% below the measured edge of absorption, by our tests."], "caution": "Some of these results are doubtful; see the notes after them.", "structure": {"cell": {"a": 8.019, "c": 4.909}, "sites": [["Ca", "3e", 0.4231, 0, 0], ["Al", "3f", 0.7428, 0, 0.5], ["Ta", "1a", 0, 0, 0], ["Si", "2d", "1/3", "2/3", 0.4559], ["O", "2d", "1/3", "2/3", 0.7814], ["O", "6g", 0.0917, 0.2269, 0.7586], ["O", "6g", 0.1551, 0.6834, 0.3198]], "relaxed_in": "r²SCAN", "starting_structure": "a calculated one from the Materials Cloud three-dimensional crystals database, as copied in the data set Massive Atomic Diversity"}, "values": {"infrared_active_lines": 34, "strongest_line_cm-1": 720, "its_intensity_km_per_mol": 2373, "total_intensity_km_per_mol": 17487, "highest_polar_longitudinal_frequency_cm-1": 1054, "lines": [{"frequency_cm-1": 69, "symmetry": "A2 (∥ c)", "relative_intensity": 6, "raman_active": false, "kinetic_energy": "O 78%"}, {"frequency_cm-1": 101, "symmetry": "E (⊥ c)", "relative_intensity": 19, "raman_active": true, "kinetic_energy": "Ca 78%"}, {"frequency_cm-1": 123, "symmetry": "A2 (∥ c)", "relative_intensity": 6, "raman_active": false, "kinetic_energy": "O 43%, Ta 26%, Ca 23%"}, {"frequency_cm-1": 144, "symmetry": "E (⊥ c)", "relative_intensity": 9, "raman_active": true, "kinetic_energy": "O 39%, Al 24%, Ta 22%"}, {"frequency_cm-1": 157, "symmetry": "E (⊥ c)", "relative_intensity": 10, "raman_active": true, "kinetic_energy": "Ca 47%, O 36%"}, {"frequency_cm-1": 177, "symmetry": "A2 (∥ c)", "relative_intensity": 8, "raman_active": false, "kinetic_energy": "Ca 67%, O 20%"}, {"frequency_cm-1": 180, "symmetry": "E (⊥ c)", "relative_intensity": 0, "raman_active": true, "kinetic_energy": "O 60%, Si 22%"}, {"frequency_cm-1": 185, "symmetry": "A1", "relative_intensity": null, "raman_active": true, "kinetic_energy": "Ca 57%, O 25%"}, {"frequency_cm-1": 187, "symmetry": "E (⊥ c)", "relative_intensity": 0, "raman_active": true, "kinetic_energy": "O 68%"}, {"frequency_cm-1": 190, "symmetry": "A2 (∥ c)", "relative_intensity": 9, "raman_active": false, "kinetic_energy": "O 50%, Ca 25%, Ta 22%"}, {"frequency_cm-1": 228, "symmetry": "E (⊥ c)", "relative_intensity": 33, "raman_active": true, "kinetic_energy": "O 49%, Ca 44%"}, {"frequency_cm-1": 228, "symmetry": "A1", "relative_intensity": null, "raman_active": true, "kinetic_energy": "O 75%, Si 16%"}, {"frequency_cm-1": 234, "symmetry": "E (⊥ c)", "relative_intensity": 27, "raman_active": true, "kinetic_energy": "Ca 59%, O 35%"}, {"frequency_cm-1": 258, "symmetry": "A1", "relative_intensity": null, "raman_active": true, "kinetic_energy": "O 42%, Ca 40%"}, {"frequency_cm-1": 280, "symmetry": "A1", "relative_intensity": null, "raman_active": true, "kinetic_energy": "O 93%"}, {"frequency_cm-1": 301, "symmetry": "E (⊥ c)", "relative_intensity": 4, "raman_active": true, "kinetic_energy": "O 69%, Al 23%"}, {"frequency_cm-1": 313, "symmetry": "A2 (∥ c)", "relative_intensity": 36, "raman_active": false, "kinetic_energy": "O 42%, Ca 36%"}, {"frequency_cm-1": 315, "symmetry": "E (⊥ c)", "relative_intensity": 5, "raman_active": true, "kinetic_energy": "O 74%, Ca 18%"}, {"frequency_cm-1": 338, "symmetry": "E (⊥ c)", "relative_intensity": 8, "raman_active": true, "kinetic_energy": "O 65%, Al 31%"}, {"frequency_cm-1": 343, "symmetry": "A2 (∥ c)", "relative_intensity": 0, "raman_active": false, "kinetic_energy": "O 49%, Al 34%"}, {"frequency_cm-1": 362, "symmetry": "E (⊥ c)", "relative_intensity": 0, "raman_active": true, "kinetic_energy": "O 66%, Al 30%"}, {"frequency_cm-1": 384, "symmetry": "E (⊥ c)", "relative_intensity": 7, "raman_active": true, "kinetic_energy": "O 75%, Al 20%"}, {"frequency_cm-1": 385, "symmetry": "A2 (∥ c)", "relative_intensity": 3, "raman_active": false, "kinetic_energy": "Al 51%, O 27%"}, {"frequency_cm-1": 459, "symmetry": "E (⊥ c)", "relative_intensity": 87, "raman_active": true, "kinetic_energy": "O 80%"}, {"frequency_cm-1": 472, "symmetry": "E (⊥ c)", "relative_intensity": 9, "raman_active": true, "kinetic_energy": "O 87%"}, {"frequency_cm-1": 478, "symmetry": "A1", "relative_intensity": null, "raman_active": true, "kinetic_energy": "O 52%, Al 41%"}, {"frequency_cm-1": 497, "symmetry": "E (⊥ c)", "relative_intensity": 0, "raman_active": true, "kinetic_energy": "O 88%"}, {"frequency_cm-1": 556, "symmetry": "A2 (∥ c)", "relative_intensity": 27, "raman_active": false, "kinetic_energy": "O 85%"}, {"frequency_cm-1": 592, "symmetry": "A1", "relative_intensity": null, "raman_active": true, "kinetic_energy": "O 97%"}, {"frequency_cm-1": 593, "symmetry": "E (⊥ c)", "relative_intensity": 35, "raman_active": true, "kinetic_energy": "O 76%, Al 16%"}, {"frequency_cm-1": 635, "symmetry": "E (⊥ c)", "relative_intensity": 5, "raman_active": true, "kinetic_energy": "O 61%, Al 21%, Si 17%"}, {"frequency_cm-1": 648, "symmetry": "A1", "relative_intensity": null, "raman_active": true, "kinetic_energy": "O 73%"}, {"frequency_cm-1": 666, "symmetry": "A2 (∥ c)", "relative_intensity": 11, "raman_active": false, "kinetic_energy": "O 74%, Al 15%"}, {"frequency_cm-1": 684, "symmetry": "E (⊥ c)", "relative_intensity": 21, "raman_active": true, "kinetic_energy": "O 54%, Al 27%, Si 17%"}, {"frequency_cm-1": 712, "symmetry": "E (⊥ c)", "relative_intensity": 65, "raman_active": true, "kinetic_energy": "O 75%, Al 24%"}, {"frequency_cm-1": 720, "symmetry": "A2 (∥ c)", "relative_intensity": 100, "raman_active": false, "kinetic_energy": "O 52%, Al 47%"}, {"frequency_cm-1": 776, "symmetry": "E (⊥ c)", "relative_intensity": 5, "raman_active": true, "kinetic_energy": "O 68%, Al 32%"}, {"frequency_cm-1": 834, "symmetry": "A1", "relative_intensity": null, "raman_active": true, "kinetic_energy": "O 95%"}, {"frequency_cm-1": 905, "symmetry": "E (⊥ c)", "relative_intensity": 89, "raman_active": true, "kinetic_energy": "O 66%, Si 32%", "motion": "stretches Si–O"}, {"frequency_cm-1": 922, "symmetry": "A1", "relative_intensity": null, "raman_active": true, "kinetic_energy": "O 88%", "motion": "stretches Si–O"}, {"frequency_cm-1": 924, "symmetry": "A2 (∥ c)", "relative_intensity": 19, "raman_active": false, "kinetic_energy": "O 88%", "motion": "stretches Si–O"}, {"frequency_cm-1": 954, "symmetry": "E (⊥ c)", "relative_intensity": 31, "raman_active": true, "kinetic_energy": "O 67%, Si 33%", "motion": "stretches Si–O"}, {"frequency_cm-1": 998, "symmetry": "A2 (∥ c)", "relative_intensity": 42, "raman_active": false, "kinetic_energy": "O 59%, Si 40%", "motion": "stretches Si–O"}, {"frequency_cm-1": 1000, "symmetry": "A1", "relative_intensity": null, "raman_active": true, "kinetic_energy": "O 61%, Si 38%", "motion": "stretches Si–O"}]}, "ground_state": {"method": "r²SCAN", "program": "dft", "energy_above_hull_meV_per_atom": 13, "magnetic_order": "none"}, "notes_on_the_results": {"notes": ["The second strongest line, at 905 cm⁻¹, is 89% as strong as the strongest, so a small error could make them change places.", "The Born charges, as means over directions and each element's atoms, are 2.45 for Ca, 2.88 for Al, 5.54 for Ta, 3.06 for Si and −1.98 for O. A line's dipole needn't follow from the mean Born charges, since their principal values run from −3.20 to −1.37 for O."]}, "run_times": {"this_property": ["r²SCAN DFPT Γ-point phonons, permittivity and Born charges with their ground state (23 atoms, 36 k-points, further k-points of its own for the field's response): 43 s on 16 vCPUs (AMD EPYC)."]}}